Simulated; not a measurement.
{"formula": "SiC", "space_group": "P3m1", "property": "electric field gradients and quadrupole couplings", "method": {"name": "r²SCAN", "program": "our DFT code", "known_error": "In our tests on 74 crystals, 83 quadrupole couplings of various elements lay typically 10% from the measured ones, and within 25% four times in five, though small ones can be far off."}, "notes": ["The gradients are for atoms at rest. Vzz is the tensor's principal value of largest size. A site's number counts its element's sites in the structure's order.", "The remaining notes are on the crystal's structure and ground state.", "The gap in r²SCAN is typically 20 to 30% too narrow, by our tests."], "caution": "The crystal's structure or ground state is in some doubt; see the notes after the results.", "structure": {"cell": {"a": 3.078, "c": 25.182}, "sites": [["Si", "1a", 0, 0, 0], ["Si", "1a", 0, 0, 0.2001], ["Si", "1a", 0, 0, 0.4001], ["Si", "1a", 0, 0, 0.6002], ["Si", "1b", "1/3", "2/3", 0.1001], ["Si", "1b", "1/3", "2/3", 0.5002], ["Si", "1b", "1/3", "2/3", 0.8001], ["Si", "1c", "2/3", "1/3", 0.3001], ["Si", "1c", "2/3", "1/3", 0.7], ["Si", "1c", "2/3", "1/3", 0.9001], ["C", "1a", 0, 0, 0.075], ["C", "1a", 0, 0, 0.275], ["C", "1a", 0, 0, 0.4751], ["C", "1a", 0, 0, 0.6752], ["C", "1b", "1/3", "2/3", 0.1753], ["C", "1b", "1/3", "2/3", 0.5754], ["C", "1b", "1/3", "2/3", 0.8753], ["C", "1c", "2/3", "1/3", 0.3753], ["C", "1c", "2/3", "1/3", 0.775], ["C", "1c", "2/3", "1/3", 0.9751]], "relaxed_in": "r²SCAN", "starting_structure": "a measured one from the Crystallography Open Database"}, "values": {"sites": {"Si1": {"Vzz_1e21_V_per_m2": 0.22, "asymmetry": 0.0}, "Si2": {"Vzz_1e21_V_per_m2": 0.33, "asymmetry": 0.0}, "Si3": {"Vzz_1e21_V_per_m2": 0.33, "asymmetry": 0.0}, "Si4": {"Vzz_1e21_V_per_m2": 0.29, "asymmetry": 0.0}, "Si5": {"Vzz_1e21_V_per_m2": -0.031, "asymmetry": 0.0}, "Si6": {"Vzz_1e21_V_per_m2": -0.04, "asymmetry": 0.0}, "Si7": {"Vzz_1e21_V_per_m2": -0.033, "asymmetry": 0.0}, "Si8": {"Vzz_1e21_V_per_m2": -0.037, "asymmetry": 0.0}, "Si9": {"Vzz_1e21_V_per_m2": 0.22, "asymmetry": 0.0}, "Si10": {"Vzz_1e21_V_per_m2": 0.3, "asymmetry": 0.0}, "C1": {"Vzz_1e21_V_per_m2": 0.041, "asymmetry": 0.0, "Vzz_axis": "along c (towards a neighbouring Si)"}, "C2": {"Vzz_1e21_V_per_m2": 0.046, "asymmetry": 0.0, "Vzz_axis": "along c (towards a neighbouring Si)"}, "C3": {"Vzz_1e21_V_per_m2": 0.046, "asymmetry": 0.0, "Vzz_axis": "along c (towards a neighbouring Si)"}, "C4": {"Vzz_1e21_V_per_m2": 0.012, "asymmetry": 0.0, "Vzz_axis": "along c (towards a neighbouring Si)"}, "C5": {"Vzz_1e21_V_per_m2": 0.2, "asymmetry": 0.0, "Vzz_axis": "along c (towards a neighbouring Si)"}, "C6": {"Vzz_1e21_V_per_m2": 0.2, "asymmetry": 0.0, "Vzz_axis": "along c (towards a neighbouring Si)"}, "C7": {"Vzz_1e21_V_per_m2": 0.2, "asymmetry": 0.0, "Vzz_axis": "along c (towards a neighbouring Si)"}, "C8": {"Vzz_1e21_V_per_m2": 0.2, "asymmetry": 0.0, "Vzz_axis": "along c (towards a neighbouring Si)"}, "C9": {"Vzz_1e21_V_per_m2": 0.043, "asymmetry": 0.0, "Vzz_axis": "along c (towards a neighbouring Si)"}, "C10": {"Vzz_1e21_V_per_m2": 0.014, "asymmetry": 0.0, "Vzz_axis": "along c (towards a neighbouring Si)"}}}, "ground_state": {"method": "r²SCAN", "program": "our DFT code", "energy_above_hull_meV_per_atom": 0, "magnetic_order": "none"}, "notes_on_the_results": {"notes": ["By Löwdin's projections, C5's p orbital along the axis of Vzz holds 1.27 electrons, and the two across it 1.29 each on average; C6's p orbital along the axis of Vzz holds 1.27 electrons, and the two across it 1.29 each on average; C8's p orbital along the axis of Vzz holds 1.27 electrons, and the two across it 1.29 each on average. These counts move charge from anions to cations, so they compare only between sites with like neighbours, and to about 0.03 electron. In our tests an imbalance of under 0.2 electron followed the gradient poorly.", "The remaining notes are on the crystal's structure and ground state.", "Another structure of this formula is level with the crystal within the error of its estimate. The estimate rests on a stored DFT result in VASP's r²SCAN, shifted by a fit to the scale of our DFT code's r²SCAN. Only the shift depends on a structure that a learned potential relaxed."]}, "run_times": {"this_property": ["Our DFT code, r²SCAN single point with electric field gradients (20 atoms, 225 k-points): 13 s on 4 vCPUs (AMD EPYC).", "Our DFT code, r²SCAN single point (20 atoms, 225 k-points): 13 s on 4 vCPUs (AMD EPYC).", "Together these used 1.7 vCPU-minutes."]}}